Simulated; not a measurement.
{"formula": "Ra2SrSe3", "space_group": "P-3m1", "property": "point defect", "of": {"defect": "interstitial H"}, "method": {"name": "DD-RSH-CAM supercell at one k-point, with the atoms held where r²SCAN+rVV10 left them after a search in PBEsol, and corrected for its size", "program": "VASP 6.6.1, with our DFT code for the band gap and the permittivities, and pydefect 0.10.1 for the correction", "known_error": "Hydrogen's levels were 0.13 eV from measured ones on average in eight semiconductors."}, "notes": ["Charges from +1 to −1 were calculated, in a supercell of 54 atoms whose images lie 14.0 Å apart. There, at one mean-value k-point, away from Γ, VASP relaxed twelve defect structures with PBEsol, and then, with r²SCAN+rVV10, the best at each charge that the defect held. A relaxation stops, often at its first step in the second functional, once it is predicted to gain under 4 meV more in the first or 8 meV in the second, and that gain is counted. One that runs out of steps may have up to 50 meV left. The size correction (after Kumagai and Oba) uses a static permittivity of 11.4 to 11.6 by axis.", "VASP then ran DD-RSH-CAM on four of the defect's structures and on the perfect cell, with the atoms held. Those are the states that were stable in r²SCAN or might become so, and the hybrid hasn't tested any other charge. The valence-band top is the perfect cell's highest level, moved by r²SCAN's step from its k-point to the true top, and the gap of 3.6 eV is DD-RSH-CAM's by our DFT code. These values leave out spin–orbit coupling, which narrows the ground state's gap by 0.14 eV. DD-RSH-CAM's share of exact exchange falls from 100% at short range to 21% at long range, which is the inverse of the crystal's electronic permittivity, and is half way between at 0.4 Å.", "Only its likeliest places were calculated, so a lower one may have been missed. Only the nearest neighbours are listed, so longer bonds may be left out.", "The remaining notes are on the crystal's structure and ground state.", "Nearly all the compounds of Ra from which the hull is built are copies of like elements' compounds, so a missing competing phase is likelier than usual.", "The gap in r²SCAN+rVV10 is typically 20 to 30% too narrow, by our tests.", "With spin–orbit coupling a gap in r²SCAN+rVV10 is usually too narrow, so it needn't be nearer the real one than the gap without."], "values": {"host_band_gap_eV": 3.6, "stable_charges": [1, -1], "transition_levels": [{"charges": "+1/-1", "above_valence_band_eV": 2.17, "below_conduction_band_eV": 1.43}]}, "structure": {"cell": {"a": 4.67, "c": 11.512}, "sites": [["Ra", "2d", "1/3", "2/3", 0.3243], ["Sr", "1a", 0, 0, 0], ["Se", "1b", 0, 0, 0.5], ["Se", "2d", "1/3", "2/3", 0.8514]], "relaxed_in": "r²SCAN+rVV10", "starting_structure": "a guess, made by putting other elements into another crystal's structure, with its cell estimated from like compounds, by learned potentials and a fit to DFT's volumes"}, "ground_state": {"method": "r²SCAN+rVV10", "program": "our DFT code", "energy_above_hull_meV_per_atom": 22, "magnetic_order": "none"}, "notes_on_the_results": {"notes": ["As the Fermi level rises through the gap, the defect's charge goes from +1 to −1. (+1/−1) lies 2.17 eV above the valence-band top and 1.43 eV below the conduction-band bottom. It takes more than one electron at once (negative U), and there the charge 0 lies 0.78 eV higher.", "Counting from the valence-band top, the study from r²SCAN+rVV10's energies, in HSE06's gap of 3.0 eV, has (+1/−1) at 1.62 eV. That puts (+1/−1) 1.34 eV below HSE06's conduction-band bottom.", "At a charge of +1, it has 1 Se at 1.49 Å. At a charge of −1, it has 1 Sr at 2.50 Å and 3 Ra at 2.67 Å."]}, "run_times": {"this_property": ["Our DFT code, r²SCAN DFPT permittivity and Born charges with their ground state (6 atoms, 72 k-points, 72-point k-mesh for the field's response in a reduced basis, 400-point k-mesh for the sum of the electric susceptibility): 7.7 min on 4 vCPUs (Intel Xeon).", "Our DFT code, RPA@r²SCAN dielectric matrix at one q-point with its ground state (6 atoms, 4 k-points, 907 empty bands, 150 eV screening cutoff): 15 s on 16 vCPUs (Intel Xeon).", "Our DFT code, DD-RSH-CAM single point (6 atoms, 50 k-points): 60 s on 16 vCPUs (Intel Xeon).", "Our DFT code, DD-RSH-CAM's screened stand-in single point with band energies (6 atoms, 50 k-points, bands at 1 k-point): 1.7 min on 16 vCPUs (AMD EPYC).", "Our DFT code, r²SCAN single point, 2 runs (6 atoms): 9 s (50 k-points) and 15 s (243 k-points) on 4 vCPUs (Intel Xeon).", "Our DFT code, r²SCAN single point with band energies, 3 runs (6 atoms): from 8 s (72 k-points, bands at 4 k-points) to 17 s (50 k-points, bands at 52 k-points) on 4 vCPUs (Intel Xeon), summing to 38 s.", "Our DFT code, HSE06 single point with band energies (6 atoms, 50 k-points, bands at 1 k-point): 1.7 min on 16 vCPUs (Intel Xeon).", "Our DFT code, r²SCAN DFPT Γ-point phonons, permittivity and Born charges with their ground state (6 atoms, 72 k-points, 72-point k-mesh for the field's response in a reduced basis, 400-point k-mesh for the sum of the electric susceptibility): 3.1 min on 16 vCPUs (Intel Xeon).", "pydefect, finite-size charge corrections, 18 runs: 2 to 3 s each on 4 vCPUs (AMD EPYC), summing to 51 s.", "Its runs, timed or not, include those on the perfect crystal, and the semilocal search for the defect's structures."]}}